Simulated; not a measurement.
{"formula": "SrEuMgWO6", "space_group": "F-43m", "property": "refractive index and optical absorption", "method": {"name": "r²SCAN by independent particles, moved to HSE06's gap, without excitons, local fields, phonons or spin–orbit coupling", "program": "dft", "known_error": "In our test on PbTe, whose gap spin–orbit coupling nearly closes, this method falsely made it a solar cell of 28% efficiency."}, "notes": ["Spin–orbit coupling, which is left out, may change the gap and this spectrum.", "The onsets share the error of HSE06's gap. In our tests on three rock-salt chalcogenides of divalent europium, HSE06's gap was 1 to 1.5 eV narrower than the measured one, and we have no test on its other compounds.", "The remaining notes are on the crystal's structure and ground state.", "r²SCAN can make the volume of a compound of divalent Eu 5% too small.", "r²SCAN puts europium's filled 4f states too high, so the real gap may be much wider than r²SCAN's.", "The ground state's two gaps alone don't show whether spin–orbit coupling has inverted the bands.", "With spin–orbit coupling a gap in r²SCAN is usually too narrow, unless the bands are inverted, so it needn't be nearer the real one than the gap without.", "r²SCAN can choose the wrong magnetic order, or give one to a crystal that really has none."], "caution": "Some of these results are doubtful; see the notes after them.", "values": {"refractive_index_at_long_wavelengths": 2.34, "electronic_permittivity": 5.47, "refractive_index_at_589_nm": 2.5, "abbe_number": null, "onset_of_direct_absorption_at_1_per_μm_eV": 1.69, "onset_above_band_gap_eV": 0.05, "onset_of_direct_absorption_at_10_per_μm_eV": 1.78, "direct_absorption_at_589_nm_per_μm": 30, "efficiency_of_an_ideal_solar_cell_0.5_μm_thick_by_direct_absorption_percent": 25.6}, "structure": {"cell": {"a": 7.896}, "sites": [["Sr", "4a", 0, 0, 0], ["Eu", "4b", 0.5, 0.5, 0.5], ["Mg", "4c", 0.25, 0.25, 0.25], ["W", "4d", 0.75, 0.75, 0.75], ["O", "24g", 0.5072, 0.25, 0.25]], "relaxed_in": "r²SCAN", "starting_structure": "a calculated one from the Materials Project"}, "ground_state": {"method": "r²SCAN", "program": "dft", "energy_above_hull_meV_per_atom": 16, "magnetic_order": "ferromagnetic"}, "notes_on_the_results": {"notes": ["Spin–orbit coupling takes much of r²SCAN's gap, so this spectrum, which lacks it, may be far from the real one.", "Every transition is moved up by 1.30 eV, which makes the least direct gap 1.69 eV, as in HSE06. The band gap in HSE06 is 1.63 eV, and without a phonon or the flip of a spin nothing is absorbed between the two.", "The transition across r²SCAN's least direct gap, at Γ, is weak: its Kane energy 2|p|²/m is 0.09 eV, as a mean over polarisations. Several states lie at each end, and the Kane energy is summed over those at one end. No transition at that point up to 3.0 eV higher has a mean Kane energy of 1 eV. But absorption is strong just above that gap, so the transition across the least direct gap doesn't describe the edge.", "Up to 9 eV, the mean ε₂, smoothed by 0.1 eV, has peaks of 6.8 at 2.0 eV and 7.2 at 6.0 eV.", "Light of 589 nm lies above the direct gap, so the index there is the real part of a complex one, which we haven't tested and which can change fast with the wavelength. The index doesn't rise from 656 nm to 486, where it is 3.12 and 1.47, so it has no Abbe number.", "Sunlight (AM1.5G) offers 24.5 mA/cm² above the band gap of 1.63 eV, of which a film 500 nm thick on a mirror, with no reflection at its front, absorbs 20.9 by direct transitions. With only the radiative loss of a perfect absorber with that gap, a film's efficiency would be 25.6%. That is as uncertain as the absorption near the edge.", "The shift exceeds the gap that it corrects, so the strength of the absorption near the edge is uncertain. Where that absorption is strong, the index is uncertain too, even at long wavelengths. In a magnet one shift for all transitions is crude, and those within an ion's own shell, which colour many such crystals, are missing. If p, d or f levels of W form a band edge, spin–orbit coupling mixes them, which can brighten a weak or forbidden transition, though not one that parity forbids. r²SCAN misplaces the f levels of Eu, so the transitions from or to them are unreliable."]}, "run_times": {"this_property": ["HSE06 single point with band energies (10 atoms, 4×4×4 k-mesh, bands at 1 k-point, spin-polarised): 32 s on 16 vCPUs (Intel Xeon).", "r²SCAN single point with independent-particle optics (10 atoms, 8×8×8 k-mesh, 98 bands, k·p interpolation between the k-points, spin-polarised): 84 s on 4 vCPUs (Intel Xeon).", "r²SCAN single point with independent-particle optics (10 atoms, 8×8×8 k-mesh, 1 k-point for the optics, 35 empty bands, spin-polarised): 63 s on 4 vCPUs (Intel Xeon).", "Together these used 18 vCPU-minutes."]}}